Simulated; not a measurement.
{"material": "amorphous SiO₂/largely crystalline HfO₂ with an oxide layer of 75% Y and 25% Li", "family": "dipole layers between amorphous silica and largely crystalline hafnia", "design": {"dopant": "Li", "codopant": "Y", "share": 75}, "added_cations_1e14_per_cm2": {"Li": 1.81, "Y": 5.44}, "method": "Learned potentials made this structure. NEP89 quenched the two films, and PET-MAD relaxed them, and then, with every mass set to 25 u, melted the middle of the stack at 5000 K, held it at 3200 K for 4.5 ps, cooled it to 1400 K in 9 ps and then to 100 K, and relaxed it. r²SCAN at 500 eV (PAW, Γ point, dipole correction) then relaxed it for up to 12 steps, towards 0.12 eV/Å. Atoms tagged 0 stayed where the potentials put them, and those tagged 2 moved as one body. The undoped stacks' and crystalline oxides' values were calculated beforehand in the DFT code, with the same PAW files. A threshold shift is the vacuum step of a blank, which is the same stack with a layer of HfO₂, less this stack's.", "check_against_measurements": "This method missed its check: for six elements, differences between mean shifts were 0.32 V off, where 0.25 was allowed and predicting no change gives 0.44. That supports a large change's direction, and not its size. The other quantities are unchecked. No measured shift was compared for Li. Measured with Y alone, in other stacks: −0.14 V for 0.1 nm of its oxide, and −0.22 V for 0.7 nm (Zheng et al., IEEE Transactions on Electron Devices, 2022).", "limits": "There is no silicon channel, gate metal or fixed charge, and the layer was put at the interface by hand. The potentials have no explicit long-range electrostatics. PET-MAD's energies favour large dipoles more than r²SCAN's do, so it probably exaggerates differences between layers. The slab's free faces can set its gap. The melt's height is fixed by an assumed volume for each oxide, which the added thickness mostly repeats.", "note": "This is one small glass. Its step scatters from glass to glass by 0.6 to 1.2 V, depending on the layer, so only the mean of many is a prediction. A state's shares are as the DFT code divides it among the atoms, and another division would give other shares.", "zero_of_the_shifts": "The blank only adds HfO₂ to HfO₂, which should shift nothing, yet its vacuum step lies 0.26 ± 0.05 V from that of the stack with no layer, for an unknown cause. So the zero of these shifts is unsure by about that much, and those from the blank were mostly more negative than the measured ones.", "threshold_shift_of_all_cells_V": {"mean": -0.529, "standard_error": 0.073, "cells": 128, "mean_from_the_stack_with_no_layer": -0.265}, "r2SCAN": {"vacuum_step_hafnia_less_silica_eV": -0.853, "slab_gap_eV": 4.583, "highest_filled_state_shares": {"O": 0.95, "Si": 0.0, "Hf": 0.05, "Y": 0.0, "Li": 0.0}, "lowest_empty_state_shares": {"O": 0.39, "Si": 0.0, "Hf": 0.61, "Y": 0.0, "Li": 0.0}, "threshold_shift_V": -0.972, "largest_force_left_eV_per_angstrom": 0.114, "dopants": {"Li": {"effective_coordination_number": 3.02, "oxygen_bond_angstrom": 1.936, "share_of_its_oxygens_on_Si": 0.43, "share_of_its_oxygens_on_Hf": 0.71}, "Y": {"effective_coordination_number": 5.14, "oxygen_bond_angstrom": 2.235, "share_of_its_oxygens_on_Si": 0.38, "share_of_its_oxygens_on_Hf": 0.65}}, "Si_O_Si_bridges": 43, "oxygens_on_one_Si": 10, "O_O_bonds": 0}, "structure_from_the_learned_potentials": {"cell_angstrom": [10.5, 10.5, 29.0], "elements": "O Si O O O O O O Si Si O O O Si O O O Si O O Si O O O Si Si O Si Si Si Si O O O O O O Si Si O Si O Si O O O O O Si Si O O O Si O O O Si O O Si O Si O O Si Si O O O O O Hf O O O Hf O O O O O O O O O Hf O Hf O O O O O O O Hf O O O O O Hf O Hf O O O Hf O Hf Hf Hf O O O Hf O Hf Hf O O O Hf Hf O Hf O Hf O O Hf O O O Hf O Hf Hf Hf O Hf O O O O Y O Y O Li O Y O Y Li O O Y Y O O", "tags": "110000110001111101010001101100011000100010010101110001001001010101101000212111222211222212122122111221111212222212121111211221222122111112122111111111111111111111", "positions_angstrom": [[0.845, 4.824, 11.4], [0.72, 1.207, 9.382], [7.84, 9.416, 5.79], [8.157, 5.403, 7.579], [1.144, 0.239, 6.036], [3.814, 4.537, 5.777], [6.165, 8.612, 10.374], [6.579, 0.802, 9.867], [5.002, 1.686, 6.312], [2.759, 5.348, 6.74], [5.724, 2.92, 5.566], [3.369, 0.482, 12.211], [4.822, 7.267, 12.234], [3.3, 7.626, 12.6], [9.287, 4.763, 10.068], [7.383, 6.807, 11.754], [7.448, 3.324, 9.087], [10.168, 3.72, 11.126], [1.737, 1.59, 8.158], [3.093, 9.19, 16.358], [8.158, 5.497, 5.951], [0.932, 2.723, 5.838], [3.029, 6.828, 6.158], [10.265, 6.286, 13.216], [2.969, 10.114, 10.894], [9.995, 9.21, 8.842], [9.864, 8.528, 10.268], [1.082, 5.399, 12.942], [6.322, 9.556, 6.356], [4.019, 7.942, 6.774], [8.679, 4.283, 8.629], [5.446, 5.947, 10.076], [5.786, 1.637, 12.51], [1.177, 5.092, 6.638], [6.14, 9.698, 7.974], [0.122, 8.522, 5.793], [3.361, 6.373, 16.059], [4.744, 5.787, 8.636], [5.435, 4.437, 6.021], [9.903, 0.354, 8.892], [5.556, 3.182, 11.864], [5.652, 0.36, 5.695], [0.051, 3.935, 6.416], [4.004, 3.216, 12.565], [9.838, 3.474, 7.811], [5.252, 3.027, 10.275], [8.956, 8.503, 7.829], [5.388, 7.689, 15.491], [3.794, 7.937, 15.545], [6.217, 2.26, 9.217], [4.578, 7.365, 8.21], [5.369, 8.294, 5.942], [9.338, 4.465, 5.462], [5.975, 7.153, 11.101], [8.583, 6.984, 5.551], [2.973, 9.179, 6.683], [1.608, 0.274, 10.365], [1.333, 9.26, 6.64], [5.412, 1.902, 7.857], [1.383, 4.193, 13.961], [9.041, 8.372, 6.208], [2.464, 6.256, 12.776], [1.845, 1.586, 6.539], [6.634, 4.195, 12.353], [5.596, 4.886, 7.583], [4.232, 1.581, 12.981], [5.763, 9.917, 9.521], [3.397, 1.702, 6.129], [4.16, 10.163, 9.794], [3.217, 5.222, 8.322], [0.969, 8.95, 8.197], [6.674, 5.241, 5.322], [6.564, 7.885, 23.252], [2.692, 8.607, 11.45], [0.02, 6.146, 23.625], [1.392, 2.475, 19.695], [8.03, 9.592, 18.102], [9.398, 2.545, 19.948], [2.462, 9.642, 23.672], [5.266, 9.634, 23.621], [2.78, 4.387, 21.848], [0.061, 4.398, 21.662], [4.206, 9.607, 20.048], [6.713, 9.622, 19.738], [2.462, 6.136, 23.666], [8.036, 0.888, 21.861], [6.562, 0.885, 23.248], [7.708, 9.639, 23.678], [0.161, 4.204, 19.557], [0.067, 0.889, 21.665], [9.817, 6.157, 19.926], [0.012, 2.65, 23.616], [2.786, 0.887, 21.857], [9.554, 8.123, 17.946], [5.317, 7.879, 21.663], [8.039, 7.892, 21.867], [2.961, 9.533, 18.478], [4.152, 2.775, 19.961], [0.345, 0.958, 14.731], [5.31, 4.384, 21.656], [2.456, 2.641, 23.667], [3.243, 8.336, 14.05], [5.623, 0.912, 19.499], [9.354, 9.738, 19.922], [2.878, 2.601, 18.355], [0.069, 7.903, 21.672], [1.423, 9.712, 19.852], [8.033, 4.393, 21.855], [3.9, 6.136, 22.139], [7.703, 2.638, 23.667], [9.151, 6.142, 22.151], [1.312, 4.391, 23.245], [3.092, 6.156, 18.214], [5.315, 0.881, 21.66], [1.768, 7.649, 18.462], [5.265, 6.13, 23.617], [5.712, 7.864, 19.582], [1.682, 0.687, 17.855], [0.165, 8.072, 19.574], [5.764, 5.771, 16.314], [5.261, 2.637, 23.614], [6.91, 0.82, 17.901], [6.936, 7.887, 17.836], [1.318, 7.892, 23.255], [1.313, 0.891, 23.25], [4.113, 6.069, 19.997], [3.902, 9.638, 22.144], [7.708, 6.135, 23.676], [9.146, 2.642, 22.142], [6.771, 6.137, 19.796], [0.018, 9.65, 23.636], [3.897, 2.638, 22.137], [6.824, 4.615, 17.751], [8.296, 2.6, 15.493], [4.324, 7.851, 18.137], [9.15, 0.843, 15.697], [6.629, 2.714, 19.673], [6.558, 4.386, 23.244], [0.225, 0.842, 19.446], [9.155, 9.642, 22.156], [2.787, 7.89, 21.86], [5.606, 4.449, 19.523], [8.163, 9.69, 15.961], [2.526, 2.802, 16.395], [5.539, 4.469, 14.94], [3.846, 1.602, 14.517], [8.417, 6.194, 18.015], [9.434, 3.395, 12.502], [8.033, 2.749, 18.0], [1.858, 4.645, 18.597], [0.225, 2.682, 13.781], [9.595, 4.321, 17.923], [9.402, 6.782, 11.29], [7.648, 6.039, 15.68], [3.388, 3.942, 14.807], [7.226, 8.11, 15.563], [0.202, 2.474, 10.26], [4.108, 0.877, 18.146], [7.806, 4.346, 14.135], [2.255, 0.697, 15.7], [4.379, 4.563, 17.774], [9.53, 0.864, 17.671]]}, "structure_after_r2SCAN": {"cell_angstrom": [10.5, 10.5, 29.0], "elements": "O Si O O O O O O Si Si O O O Si O O O Si O O Si O O O Si Si O Si Si Si Si O O O O O O Si Si O Si O Si O O O O O Si Si O O O Si O O O Si O O Si O Si O O Si Si O O O O O Hf O O O Hf O O O O O O O O O Hf O Hf O O O O O O O Hf O O O O O Hf O Hf O O O Hf O Hf Hf Hf O O O Hf O Hf Hf O O O Hf Hf O Hf O Hf O O Hf O O O Hf O Hf Hf Hf O Hf O O O O Y O Y O Li O Y O Y Li O O Y Y O O", "tags": "110000110001111101010001101100011000100010010101110001001001010101101000212111222211222212122122111221111212222212121111211221222122111112122111111111111111111111", "positions_angstrom": [[0.91, 4.878, 11.362], [0.73, 1.198, 9.393], [7.84, 9.416, 5.79], [8.157, 5.403, 7.579], [1.144, 0.239, 6.036], [3.814, 4.537, 5.777], [6.265, 8.599, 10.336], [6.63, 0.803, 9.852], [5.002, 1.686, 6.312], [2.759, 5.348, 6.74], [5.724, 2.92, 5.566], [3.354, 0.488, 12.232], [4.96, 7.354, 12.242], [3.416, 7.644, 12.584], [9.337, 4.78, 10.034], [7.478, 6.755, 11.689], [7.448, 3.324, 9.087], [10.226, 3.77, 11.103], [1.737, 1.59, 8.158], [3.146, 9.347, 16.316], [8.158, 5.497, 5.951], [0.932, 2.723, 5.838], [3.029, 6.828, 6.158], [10.5, 6.462, 13.176], [2.997, 10.111, 10.907], [9.995, 9.21, 8.842], [9.878, 8.552, 10.273], [1.229, 5.466, 12.897], [6.322, 9.556, 6.356], [4.019, 7.942, 6.774], [8.679, 4.283, 8.629], [5.457, 5.962, 10.07], [5.777, 1.634, 12.477], [1.177, 5.092, 6.638], [6.14, 9.698, 7.974], [0.122, 8.522, 5.793], [3.423, 6.541, 16.06], [4.744, 5.787, 8.636], [5.435, 4.437, 6.021], [9.903, 0.354, 8.892], [5.551, 3.178, 11.834], [5.652, 0.36, 5.695], [0.051, 3.935, 6.416], [4.001, 3.223, 12.524], [9.838, 3.474, 7.811], [5.245, 3.016, 10.247], [8.956, 8.503, 7.829], [5.449, 7.858, 15.473], [3.85, 8.083, 15.526], [6.227, 2.251, 9.211], [4.578, 7.365, 8.21], [5.369, 8.294, 5.942], [9.338, 4.465, 5.462], [6.063, 7.149, 11.075], [8.583, 6.984, 5.551], [2.973, 9.179, 6.683], [1.638, 0.253, 10.346], [1.333, 9.26, 6.64], [5.412, 1.902, 7.857], [1.464, 4.257, 13.925], [9.041, 8.372, 6.208], [2.681, 6.209, 12.723], [1.845, 1.586, 6.539], [6.616, 4.193, 12.331], [5.596, 4.886, 7.583], [4.231, 1.597, 12.974], [5.81, 9.917, 9.532], [3.397, 1.702, 6.129], [4.219, 10.176, 9.838], [3.217, 5.222, 8.322], [0.969, 8.95, 8.197], [6.674, 5.241, 5.322], [6.694, 8.085, 23.228], [2.756, 8.588, 11.429], [0.15, 6.347, 23.601], [1.496, 2.661, 19.678], [8.121, 9.769, 18.079], [9.51, 2.738, 19.915], [2.592, 9.843, 23.648], [5.397, 9.834, 23.597], [2.91, 4.588, 21.824], [0.191, 4.599, 21.638], [4.318, 9.796, 20.017], [6.819, 9.803, 19.709], [2.592, 6.337, 23.642], [8.166, 1.089, 21.837], [6.692, 1.086, 23.224], [7.838, 9.839, 23.654], [0.269, 4.397, 19.533], [0.197, 1.09, 21.641], [9.921, 6.35, 19.894], [0.142, 2.85, 23.592], [2.916, 1.088, 21.833], [9.657, 8.317, 17.92], [5.447, 8.08, 21.639], [8.169, 8.093, 21.843], [3.055, 9.706, 18.469], [4.266, 2.972, 19.929], [0.386, 1.127, 14.725], [5.44, 4.585, 21.631], [2.586, 2.842, 23.643], [3.292, 8.385, 14.012], [5.727, 1.098, 19.466], [9.459, 9.937, 19.898], [2.976, 2.779, 18.345], [0.199, 8.104, 21.648], [1.529, 9.901, 19.834], [8.163, 4.594, 21.831], [4.03, 6.337, 22.114], [7.833, 2.839, 23.643], [9.281, 6.343, 22.127], [1.442, 4.591, 23.221], [3.19, 6.333, 18.197], [5.446, 1.081, 21.636], [1.87, 7.819, 18.478], [5.395, 6.33, 23.593], [5.816, 8.043, 19.548], [1.772, 0.864, 17.85], [0.261, 8.264, 19.55], [5.841, 5.939, 16.297], [5.391, 2.838, 23.59], [7.006, 1.01, 17.881], [7.032, 8.063, 17.794], [1.448, 8.093, 23.231], [1.443, 1.092, 23.226], [4.235, 6.267, 19.969], [4.032, 9.838, 22.12], [7.838, 6.336, 23.652], [9.276, 2.843, 22.118], [6.895, 6.326, 19.768], [0.148, 9.851, 23.612], [4.027, 2.839, 22.113], [6.934, 4.803, 17.718], [8.328, 2.779, 15.474], [4.42, 8.036, 18.106], [9.19, 1.018, 15.674], [6.743, 2.906, 19.648], [6.688, 4.587, 23.219], [0.322, 1.033, 19.425], [9.285, 9.843, 22.132], [2.917, 8.091, 21.836], [5.727, 4.642, 19.501], [8.227, 9.865, 15.938], [2.63, 2.961, 16.384], [5.598, 4.629, 14.917], [3.896, 1.677, 14.518], [8.527, 6.376, 17.971], [9.475, 3.533, 12.488], [8.145, 2.937, 17.977], [1.971, 4.822, 18.59], [0.243, 2.82, 13.786], [9.712, 4.508, 17.893], [9.52, 6.799, 11.3], [7.706, 6.19, 15.618], [3.472, 4.035, 14.762], [7.285, 8.293, 15.538], [0.239, 2.481, 10.276], [4.206, 1.054, 18.121], [7.787, 4.471, 14.107], [2.282, 0.852, 15.708], [4.498, 4.769, 17.748], [9.624, 1.056, 17.629]]}, "run_times": ["melt and quench of 2 cells with the learned potential PET-MAD, 64 runs (162 atoms): 1,920 to 5,790 s each on 4 vCPUs (AMD EPYC, Intel Xeon).", "r²SCAN relaxation, 128 runs (162 atoms): 92 to 1,271 s each on 16 vCPUs (AMD EPYC, Intel Xeon).", "HSE06 single point, 4 runs (162 atoms): 438 to 804 s each on 16 vCPUs (AMD EPYC, Intel Xeon)."]}